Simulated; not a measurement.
{"film": "amorphous In–Ga–Zn oxide (In:Ga:Zn = 5:1:6)", "defect": "an oxygen vacancy", "method": "Plane-wave PAW DFT in VASP 6.6.1, with the potentials In_d, Ga_d_GW, Zn, O and H, at 450 eV, in a periodic amorphous cell of about 72 metal atoms, made self-consistent at the one k-point (¼, ¼, ¼). Each run begins with a rough one in PBEsol, which in a charged cell gives a BRMIX warning, as it starts from neutral atoms. Every run is a single point at a structure that r²SCAN relaxed in our DFT code, in a cell that a learned potential had quenched. A defect's structure is a minimum from a search about one site. It needn't be the lowest there, nor its charge the stable one. The cell has one defect for about 100 O, and a uniform background cancels any charge. Its O are matched to the perfect film's by the least movement, which also names any vacant site, and a distance from the defect is from the nearest of that site and its H. r²SCAN and LAK are meta-GGAs, and HSE06 is a screened hybrid. A shift is a core electron's binding energy, as XPS sees it, less its element's mean in the perfect cell. An initial-state shift has no hole, and is that of the depth of r²SCAN's 1s level, for the metals too. A shift with the hole comes from the cost in total energy of taking an electron from one atom's O 1s, In 3d, Ga 2p or Zn 2p shell and out of the cell, while the valence electrons relax, without spin, and the atoms and the other core electrons are held. That cost less the 1s level's depth is set against its mean over eight O, or two atoms of that metal, drawn at random from the perfect cell, and the difference is added to the initial-state shift. A defect's cell is aligned with the perfect one on the levels of the half of the atoms that lie furthest from the defect. The atoms described are any hydroxyl's O, the nearest metal to any H on metal and, where electrons are trapped, the nearby metal or pair of metals whose spheres gain most s electrons in r²SCAN. Beside an H, those must also match the metals that hold the electrons in our DFT code. If that leaves no O or no metal, the most changed one is added, which is that within 4 Å whose 1s level the defect moves most, up or down. In, Ga and Zn count as bonded to O within 2.65, 2.35 and 2.5 Å, and to H within 2.45, 2.2 and 2.25, and H to O within 1.3.", "film's_making": "The film is modelled by 7 cubic, periodic and stoichiometric cells of 162 atoms, with no surface and no hydrogen of their own. A learned potential cooled each from a melt, at 10 K/ps from 1,900 to 700 K, at no pressure. 1 more of this film's cells was dropped for beginning to crystallise. r²SCAN relaxed the cells to zero pressure, though a cube keeps a shear stress of about 1 GPa, and aged them: it put a vacancy (neutral, and +2) or a proton at each O, or a hydride beside each metal atom, relaxed, undid that and relaxed again, and kept any form that was over 0.04 eV lower with no O–O or metal–metal bond. A wider search can still find lower ones. A sputtered or ALD film isn't made so, and its structure may differ.", "known_errors": "An initial-state shift can have the wrong sign beside a defect: in our first 450 or so defects, r²SCAN's hole added 0.4 to 1.0 eV at a hydroxyl, and took 0.3 to 1.0 eV from a metal with trapped electrons, 0.2 ± 0.1 from a hydride's metal and 0.1 ± 0.2 from an O beside a vacancy. Beside a charged defect that was alone, with no free carriers, the shifts would be roughly 0.2 eV higher for each positive charge and lower for each negative one, which can be 100% of them, and that isn't added. The few drawn atoms leave the zero of the shifts with a hole unsure by about 0.04 eV, or 8% of a shift of 0.5 eV. In five defects' cells, a cutoff of 600 eV or four k-points moved r²SCAN's shifts by at most 0.01 eV, or 2% of their mean size. Between gases, such shifts were within about 5% of those of PySCF with all electrons, though each metal had only two or three gases. No larger cell was tried, and no second code has repeated a film.", "lab_check": "Against hydroxyls' measured O 1s shifts in eight crystalline hydroxides and oxyhydroxides, r²SCAN's were 14% (0.16 eV) off on average, mostly too small, which passes our bar of 25%. LAK's and HSE06's were 12% off. In amorphous InGaZnO₄, ZnGa₂O₄ and ZnAl₂O₄, seven separations of O 1s from a metal's line, less the same in that metal's own oxide, were 92% (0.23 eV) off in r²SCAN, which misses that bar, though the sources themselves scatter by 0.1 to 0.3 eV. The shifts of metal–metal bonds in GaSe and InSe had the right sign and were 33% too small, but are too few for a test. No shift at a vacancy or a hydride was checked.", "series": "XPS shifts: oxygen vacancies in amorphous In–Ga–Zn oxide (In:Ga:Zn = 5:1:6)", "cell": {"name": "cell 3, site 97", "atoms_with_no_defect": "In30 Ga6 Zn36 O90", "side_Å": 12.78, "film's_density_g/cm³": 6.14}, "charge": "+2", "metals_about_the_vacant_site_in_the_perfect_film": "In4", "atoms_within_4_Å_of_the_defect_or_described_below,_by_their_numbers_in_this_cell,_xyz_in_Å": "the vacant site: 0.00 0.00 0.00; In 15: 1.32 0.67 0.99; O 80: 0.42 1.96 -0.38; O 97: 0.72 -0.75 -1.96; In 17: -0.66 0.97 -1.91; In 11: -0.29 -2.11 -0.71; O 123: -1.97 -0.53 -1.03; O 107: -1.11 -1.83 1.26; O 88: 1.88 -1.22 1.51; In 25: -2.55 -0.27 1.06; O 152: -1.94 1.70 1.71; O 151: 3.07 1.26 -0.07; O 103: -0.06 0.21 3.42; In 1: 0.58 -1.90 3.01; Zn 49: -1.88 3.13 0.47; O 94: -2.30 2.53 -1.40; Zn 55: 2.17 2.99 -0.65; O 91: 2.19 1.58 2.65; Zn 70: -0.68 2.09 3.24; O 111: 1.33 -3.65 -0.70", "about_this_form": ["The film doesn't go back once this defect is undone, so its changes include a lasting rearrangement."], "atoms": [{"line": "O 1s of atom 80", "is": "the most changed O within 4 Å", "neighbours_(and_how_many_O_each_metal_has)": "Zn at 2.06 Å (4 O), In at 2.09 Å (4 O), In at 2.12 Å (5 O)", "from_the_defect_Å": 2.04, "in_the_perfect_film": "Zn at 1.93 Å (4 O), Zn at 1.96 Å (4 O), In at 2.09 Å (6 O)", "moved_from_there_Å": 1.01, "initial-state_shift_in_r²SCAN_eV": 0.51, "of_which_the_change_from_the_perfect_film_eV": 1.17, "shift_with_the_hole_eV": {"r²SCAN": 0.2, "LAK": 0.24, "HSE06": 0.26}}, {"line": "Zn 2p of atom 55", "is": "the most changed metal within 4 Å", "neighbours": "O at 1.95, 2.03, 2.03 and 2.06 Å; nearest metal In at 2.97 Å", "from_the_defect_Å": 3.75, "in_the_perfect_film": "O at 1.93, 1.96, 1.99 and 2.02 Å; nearest metal Zn at 2.76 Å", "moved_from_there_Å": 0.29, "initial-state_shift_in_r²SCAN_eV": 0.56, "of_which_the_change_from_the_perfect_film_eV": 0.64, "shift_with_the_hole_eV": {"r²SCAN": 0.57, "LAK": 0.6, "HSE06": 0.62}}], "other_atoms_within_4_Å": {"columns": "the atom (and its neighbours), its distance from the defect in Å, its initial-state shift in r²SCAN, and the change in that from the perfect film, in eV", "rows": ["In 15 (4 O) 1.78 0.46 0.44", "O 97 (In2Zn, was In2Zn2) 2.22 0.03 -0.07", "In 17 (5 O, was 6 O) 2.24 0.27 0.20", "In 11 (5 O, was 6 O) 2.25 0.26 0.10", "O 123 (In4) 2.29 0.24 0.21", "O 107 (In4) 2.48 0.34 0.26", "O 88 (In3, was In4) 2.70 0.17 0.09", "In 25 (5 O, was 6 O) 2.78 0.33 -0.12", "O 152 (InZn3) 3.10 0.32 -0.10", "O 151 (In2GaZn) 3.32 0.06 -0.14", "O 103 (In3Zn, was In4Zn) 3.42 0.13 0.09", "In 1 (6 O) 3.61 -0.30 0.02", "Zn 49 (4 O) 3.68 0.25 0.11", "O 94 (InZn3) 3.69 0.51 0.24", "O 91 (In3) 3.79 -0.28 0.08", "Zn 70 (4 O) 3.92 0.35 0.27", "O 111 (In3Zn) 3.94 0.44 -0.16"]}, "initial-state_shifts_in_r²SCAN_of_the_cell's_89_O": {"mean_change_from_the_perfect_film_of_the_11_within_4_Å_eV": 0.15, "greatest_eV": {"here": 0.84, "at_the_same_sites_in_the_perfect_film": 0.88}, "number_over_+0.8_eV": {"here": 2, "at_the_same_sites_in_the_perfect_film": 2}}, "rough_addition_to_the_shifts_beside_the_defect_if_it_were_alone,_with_no_background_or_free_carriers,_as_a_point_charge_in_the_film's_calculated_static_permittivity_eV": 0.39, "mean_seconds_for_one_hole_on_16_vCPUs,_with_the_last_two_starting_from_r²SCAN's_orbitals": {"the start in PBEsol": 212, "r²SCAN": 344, "LAK": 482, "HSE06": 2320}, "run_times": ["r²SCAN ground state, with core levels and field gradients, in VASP, 2 runs (161 to 162 atoms): 588 to 1,194 s each on 16 vCPUs (AMD EPYC).", "single points with a core hole in r²SCAN, then LAK, then HSE06, in VASP, 2 runs (161 atoms): 3,247 to 3,475 s each on 16 vCPUs (AMD EPYC).", "LAK ground state, with core levels and field gradients, in VASP (161 atoms): 564 s on 16 vCPUs (Intel Xeon).", "HSE06 ground state, with core levels and field gradients, in VASP (161 atoms): 1,716 s on 16 vCPUs (Intel Xeon)."]}